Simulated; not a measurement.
{"formula": "Li3GdSb2", "space_group": "P-3m1", "property": "Mössbauer parameters", "of": {"nucleus": "155Gd"}, "method": {"name": "r²SCAN", "program": "dft", "known_error": "In our tests its isomer shifts missed 17 measured ones by 0.02 mm/s on average, of a range of 0.7."}, "notes": ["The parameters are for atoms at rest. Velocities are for the γ ray of 86.5 keV. The coupling is eQVzz, for the ground level's tabulated quadrupole moment Q of +1270 mb (Stone, IAEA, INDC(NDS)-0833, 2021).", "The isomer shift is against a source in SmPd₃, from the density at the nucleus by a straight line that is fitted to the measured shifts of 17 sites. Thirteen of those sites are in closely related silicides, and none is in an oxide. In our tests on three metals, Vzz was 0.4 to 1.6 times the measured one.", "Spin–orbit coupling is left out, which can move the gradients at and beside Gd and Sb. In our tests it moved some heavy elements' by next to nothing, and Bi's in Bi₂Se₃ by over half.", "The gradients are those of the magnetic state, whose order, uneven filling of the orbitals or slight distortion can give a site a gradient or an asymmetry that the structure's symmetry forbids.", "The remaining notes are on the crystal's structure and ground state.", "With spin–orbit coupling a gap in r²SCAN is usually too narrow, so it needn't be nearer the real one than the gap without.", "r²SCAN can choose the wrong magnetic order, or give one to a crystal that really has none."], "caution": "The crystal's structure or ground state is in some doubt; see the notes after the results.", "values": {"sites": {"Gd": {"isomer_shift_mm_per_s": 0.58, "quadrupole_coupling_mm_per_s": -0.95, "Vzz_1e21_V_per_m2": -2.16, "asymmetry": 0.03, "Vzz_axis": "along c"}}}, "structure": {"cell": {"a": 4.551, "c": 7.237}, "sites": [["Li", "1a", 0, 0, 0], ["Li", "2d", "1/3", "2/3", 0.1466], ["Gd", "1b", 0, 0, 0.5], ["Sb", "2d", "1/3", "2/3", 0.7503]], "relaxed_in": "r²SCAN", "starting_structure": "a calculated one, made by putting other elements into a structure from the Materials Project or the Crystallography Open Database and relaxing it with the learned potential PET-OMat"}, "ground_state": {"method": "r²SCAN", "program": "dft", "energy_above_hull_meV_per_atom": 0, "magnetic_order": "antiferromagnetic"}, "notes_on_the_results": {"notes": ["No hyperfine field is given, since in our tests at Eu and Gd its contact part was 3 to 8 times the whole measured field.", "The remaining notes are on the crystal's structure and ground state.", "In r²SCAN, a gap as narrow as this crystal's is often half the real one, or less."]}, "run_times": {"this_property": ["r²SCAN single point with electric field gradients (12 atoms, 486 k-points, spin-polarised): 41 s on 16 vCPUs (Intel Xeon)."]}}